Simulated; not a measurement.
{"case": "Sn in place of Si at the interface of CoSi₂(001) on Si(001), sevenfold", "method": "The results below are calculated by density functional theory, and not measured. Each follows the name of its functional. The learned potential PET-MAD relaxed 165 starting structures. From its lowest, r²SCAN in our DFT code (PAW, 500 eV, Gaussian smearing of 0.1 eV) relaxed 13 to 0.02 eV/Å on a shifted 3×3 k-mesh, and gave the listed sites' values on 6×6. The slab has a dipole correction. Its two ends are held, at the distance that PET-MAD's relaxation or else the clean cell gave, unless r²SCAN's stress across it was over 0.3 GPa and so reset that. HSE06, also in our DFT code, ran on the whole cell at r²SCAN's structures. Its value is its difference from r²SCAN on 4×4, added to r²SCAN's. Taking that on 3×3 instead moves the energies and shifts that are given by up to 0.04 eV. For 4 of HSE06's sites our DFT code warned that a state with a gap or unpaired electrons might lie lower, which wasn't pursued. Band edges are the bulk crystal's in the same functional, placed in the cell by the potential at its atoms. For the lower density, only each region's lowest site, and any undistorted rival of a distorted one, were relaxed again by r²SCAN in a wider cell, with spin where they had it and values on 3×3. The meshes leave a change of under about 0.03 eV between the densities unresolved. A site has spin only where a moment is given. Nothing has spin–orbit coupling.", "check_against_measurements": "This method failed its check against measurements: r²SCAN missed 14 segregation and partition energies at silicides and germanides by 0.46 eV (root mean square), against 0.28 eV for guessing zero, though nearly all of those rest on one study each and about half weren't at equilibrium. Its shifts at the lowest site missed 22 measured changes in the effective barrier, mostly at unknown densities of dopant, by 0.26 eV, against 0.29 eV for guessing no change, and had the right sign for only 11 of the 15 that were 0.1 eV or more. No measurement tested the segregation energy from the semiconductor's interior, which site is lowest, the barriers themselves, or any value in HSE06 or at the lower density.", "numerical_checks": "In 24 cases at contacts, r²SCAN single points in VASP came within 0.08 eV of our DFT code's for one segregation energy each and any shift, and a finer k-mesh moved those by up to 0.04 eV. A longer search found no lower site for that energy but for a form of Se in Si that only a dense sheet can take. A slab thinner by a fifth moved four dopants' energies at one contact by up to 0.07 eV from the semiconductor's interior and 0.13 eV from the metal's.", "limits": "This is one ordered interface at 0 K, with one dopant atom in each cell. It has no steps, dislocations, vacancies, clusters or second phases, which can dominate a real sample, and nothing tests whether so much of the dopant would dissolve.", "interface": "Calculated figures here are r²SCAN's, unless another method is named. CoSi₂ (fluorite type, space group Fm-3m, with a = 5.32 Å before straining) is laid with its (001) face on Si(001), and its [1 0 0] direction along the semiconductor's [1 0 0]. The semiconductor has r²SCAN's own lattice, and the contact is strained to fit it, by +2.4% both along that direction and across it. That leaves it under a mean tension of 3.8 GPa, which a relaxed film lacks. That stress lowers a dopant's energy inside the contact by about 0.12 eV for each 5 Å³ that it adds, and does the opposite for one that shrinks the crystal. The Si ends in a plane of 4 Si, with 2 bonds between those atoms. The next plane has 4 Co, and the one over it 8 Si. The bonds from the semiconductor to the contact, up to 1.2 times the sum of the covalent radii, are 12 Si–Co of 2.31 to 2.33 Å and 4 Si–Si of 2.48 Å. Each Co atom at the interface has seven Si neighbours. The slab has 30 Å of the semiconductor under 14 Å of the contact. The contact's far face is held on the strained crystal's sites, and is bare. Hydrogen closes every bond of the semiconductor's far face. The learned potential PET-MAD searched over where each crystal ends and how the two lie, with single atoms of Co and Si added or removed, and r²SCAN relaxed 10 of its lowest structures. This one was picked for its whole plane of sevenfold Co, and lay about 0.1 J/m² over the lowest. Short anneals with that potential then found no lower arrangement of the same atoms. The search may have missed a lower structure, and kept only abrupt ones, so any mixing or further reaction of the two crystals is left out. The structure wasn't compared with a measured one.", "definitions": "The segregation energy is that of the cell with Sn on the lowest site found at the interface, less that with it on the lowest found in one side's interior, both in place of Si. It is negative where the dopant prefers the interface, which reaches from about 3.8 Å under the boundary to 3.8 Å over it. The boundary is the height at which Si, below, meets CoSi₂. The energies in sites count from that lowest site at the interface. Every cell is neutral and has one dopant, so in an interior too the dopants form a sheet. Its carriers can pass to the other side, 1 to 2 nm away, so that reference isn't a bulk crystal's at a set Fermi level. The shift is the doped cell's barrier for electrons less the clean cell's, from the electrostatic potential at the deep atoms of each side, so that it includes any band bending in the first 1 to 2 nm. The barrier for holes changes by as much the other way. A barrier lies between the Fermi level and a band edge of bulk Si, and is negative where the Fermi level is in that band. Sn was also tried in place of Co or as an interstitial, with DFT only where the potential put that near the lowest. Sites that replace different atoms are compared at the chemical potentials that the crystals Si and CoSi₂ set.", "warnings": ["In r²SCAN the fit leaves CoSi₂ under a mean tension of 3.8 GPa, which can move a misfitting dopant's energy there by tenths of an eV from a relaxed film's.", "Some of these results are doubtful; see the notes after them."], "dopant_density_in_1e14_per_cm2": 1.69, "segregation_energy_eV": {"from the interior of Si": {"r2SCAN": -0.11, "HSE06": -0.23}, "from the interior of CoSi₂": {"r2SCAN": -0.99, "HSE06": -1.02}}, "electron_barrier_shift_eV": {"r2SCAN": -0.02, "HSE06": 0.0}, "lowest_site_at_the_interface": {"relaxed_in": "r2SCAN", "place": "the second atomic layer of CoSi₂", "sort": "in place of Si", "height_over_the_boundary_A": 1.4, "neighbours": "4 Co at 2.51 to 2.57 Å and 4 Si at 2.85 Å", "replaces_atom": 103}, "partition_energy_eV": {"inside CoSi₂ less inside Si": {"r2SCAN": 0.88, "HSE06": 0.78}}, "barriers_eV": {"r2SCAN": {"clean": {"for electrons": 0.49, "for holes": 0.28}, "doped": {"for electrons": 0.47, "for holes": 0.3}}, "HSE06": {"clean": {"for electrons": 0.68, "for holes": 0.47}, "doped": {"for electrons": 0.68, "for holes": 0.47}}}, "at_a_lower_density_in_r2SCAN": {"dopant_density_in_1e14_per_cm2": 0.84, "segregation_energy_eV": {"from the interior of Si": 0.09, "from the interior of CoSi₂": -0.86}, "electron_barrier_shift_eV": -0.02, "neighbours_at_the_interface": "4 Co at 2.51 to 2.54 Å and 4 Si at 2.84 Å"}, "sites": [{"relaxed_in": "r2SCAN", "place": "the interior of Si", "sort": "in place of Si", "height_over_the_boundary_A": -16.8, "neighbours": "4 Si at 2.52 Å", "replaces_atom": 43, "counts_as_the_interface": false, "energy_eV": {"r2SCAN": 0.11, "HSE06": 0.23}}, {"relaxed_in": "r2SCAN", "place": "the seventh atomic layer of Si", "sort": "in place of Si", "height_over_the_boundary_A": -8.6, "neighbours": "4 Si at 2.53 Å", "replaces_atom": 60, "counts_as_the_interface": false, "energy_eV": {"r2SCAN": 0.09}}, {"relaxed_in": "r2SCAN", "place": "the third atomic layer of Si", "sort": "in place of Si", "height_over_the_boundary_A": -3.3, "neighbours": "4 Si at 2.52 to 2.55 Å", "replaces_atom": 86, "counts_as_the_interface": true, "energy_eV": {"r2SCAN": 0.06}, "electron_barrier_shift_eV": {"r2SCAN": -0.07}}, {"relaxed_in": "r2SCAN", "place": "the third atomic layer of Si", "sort": "in place of Si", "height_over_the_boundary_A": -3.2, "neighbours": "4 Si at 2.51 to 2.53 Å", "replaces_atom": 90, "counts_as_the_interface": true, "energy_eV": {"r2SCAN": 0.03, "HSE06": 0.15}, "electron_barrier_shift_eV": {"r2SCAN": -0.03, "HSE06": -0.03}}, {"relaxed_in": "r2SCAN", "place": "the second atomic layer of Si", "sort": "in place of Si", "height_over_the_boundary_A": -1.9, "neighbours": "4 Si at 2.50 to 2.60 Å and 1 Co at 2.56 Å", "replaces_atom": 87, "counts_as_the_interface": true, "energy_eV": {"r2SCAN": 0.14}, "electron_barrier_shift_eV": {"r2SCAN": -0.08}}, {"relaxed_in": "r2SCAN", "place": "the first atomic layer of Si", "sort": "in place of Si", "height_over_the_boundary_A": -0.7, "neighbours": "2 Co at 2.51 Å and 4 Si at 2.57 to 2.74 Å", "replaces_atom": 88, "counts_as_the_interface": true, "energy_eV": {"r2SCAN": 0.42}, "electron_barrier_shift_eV": {"r2SCAN": -0.07}}, {"relaxed_in": "r2SCAN", "place": "the interface", "sort": "as an interstitial", "height_over_the_boundary_A": -0.2, "neighbours": "6 Si at 2.74 to 2.92 Å and 4 Co at 2.75 Å", "counts_as_the_interface": true, "energy_eV": {"r2SCAN": 0.13}, "electron_barrier_shift_eV": {"r2SCAN": -0.13}}, {"relaxed_in": "r2SCAN", "place": "the second atomic layer of CoSi₂", "sort": "in place of Si", "height_over_the_boundary_A": 1.4, "neighbours": "4 Co at 2.51 to 2.57 Å and 4 Si at 2.85 Å", "replaces_atom": 103, "counts_as_the_interface": true, "energy_eV": {"r2SCAN": 0.0, "HSE06": 0.0}, "electron_barrier_shift_eV": {"r2SCAN": -0.02, "HSE06": 0.0}}, {"relaxed_in": "r2SCAN", "place": "the interior of CoSi₂", "sort": "in place of Si", "height_over_the_boundary_A": 9.6, "neighbours": "4 Co at 2.45 Å and 6 Si at 2.71 to 2.79 Å", "replaces_atom": 142, "counts_as_the_interface": false, "energy_eV": {"r2SCAN": 0.99, "HSE06": 1.02}}], "change_in_an_electrons_potential_energy": {"about": "In r²SCAN, with the dopant on that lowest site: the median over the other atoms in slices of 4 Å, against the deep atoms of Si.", "height_over_the_boundary_A": [-30, -26, -22, -18, -14, -10, -6, -2, 2, 6, 10, 14], "eV": [0.0, 0.0, 0.0, 0.0, 0.0, 0.0, 0.0, -0.02, -0.06, 0.02, 0.02, 0.02]}, "structures": {"about": "Cartesian positions in Å, both relaxed in r²SCAN. The doped one has the lowest site at the interface, and began from PET-MAD's relaxed structure. Atoms count from 1.", "cell": [[7.6993, 0.0, 0.0], [0.0, 7.6993, 0.0], [0.0, 0.0, 59.48]], "boundary_z": 38.18, "held_atoms": [1, 2, 9, 10, 17, 18, 25, 26, 33, 34, 35, 36, 37, 38, 39, 40, 146, 147, 148, 154, 155, 156, 162, 163, 164, 170, 171, 172], "clean": ["Si 1.599 5.771 7.873", "Si 1.946 7.696 9.159", "Si 3.868 3.846 10.517", "Si 3.832 5.771 11.877", "Si 5.757 1.921 13.237", "Si 5.760 3.846 14.598", "Si 7.685 7.695 15.959", "Si 7.686 1.921 17.321", "Si 1.598 1.921 7.873", "Si 1.947 3.846 9.159", "Si 3.867 7.696 10.517", "Si 3.832 1.921 11.877", "Si 5.757 5.771 13.238", "Si 5.760 7.696 14.598", "Si 7.686 3.845 15.959", "Si 7.686 5.770 17.320", "Si 5.449 5.771 7.873", "Si 5.796 7.695 9.159", "Si 0.018 3.846 10.518", "Si 7.681 5.771 11.877", "Si 1.907 1.921 13.237", "Si 1.911 3.846 14.598", "Si 3.836 7.695 15.959", "Si 3.837 1.921 17.321", "Si 5.449 1.921 7.873", "Si 5.797 3.846 9.158", "Si 0.018 7.695 10.518", "Si 7.681 1.921 11.877", "Si 1.907 5.771 13.238", "Si 1.911 7.696 14.598", "Si 3.836 3.845 15.959", "Si 3.837 5.770 17.320", "H 0.125 5.770 7.671", "H 2.165 5.771 6.500", "H 2.165 1.922 6.500", "H 0.125 1.922 7.671", "H 3.975 5.770 7.671", "H 6.015 5.771 6.500", "H 3.975 1.921 7.671", "H 6.015 1.921 6.500", "Si 1.912 5.770 18.681", "Si 1.913 7.694 20.043", "Si 3.838 3.846 21.404", "Si 3.840 5.770 22.767", "Si 5.765 1.920 24.123", "Si 5.766 3.842 25.487", "Si 7.691 7.698 26.848", "Si 7.692 1.920 28.217", "Si 1.918 5.770 29.559", "Si 1.920 7.683 30.931", "Si 3.845 3.857 32.292", "Si 1.912 1.920 18.682", "Si 1.913 3.846 20.042", "Si 3.838 7.694 21.404", "Si 3.840 1.920 22.763", "Si 5.765 5.770 24.129", "Si 5.766 7.697 25.487", "Si 7.691 3.841 26.848", "Si 7.692 5.770 28.201", "Si 1.918 1.920 29.581", "Si 1.920 3.857 30.931", "Si 3.845 7.683 32.292", "Si 5.762 5.770 18.681", "Si 5.763 7.694 20.043", "Si 7.688 3.846 21.404", "Si 7.689 5.770 22.767", "Si 1.915 1.920 24.123", "Si 1.916 3.842 25.487", "Si 3.841 7.699 26.848", "Si 3.843 1.920 28.217", "Si 5.768 5.770 29.559", "Si 5.769 7.682 30.931", "Si 7.694 3.857 32.292", "Si 5.762 1.921 18.682", "Si 5.763 3.846 20.043", "Si 7.688 7.694 21.404", "Si 7.689 1.920 22.763", "Si 1.915 5.770 24.128", "Si 1.916 7.697 25.487", "Si 3.842 3.841 26.848", "Si 3.843 5.770 28.201", "Si 5.768 1.920 29.581", "Si 5.769 3.857 30.931", "Si 7.694 7.683 32.292", "Si 3.846 5.770 33.680", "Si 5.771 1.920 34.978", "Si 5.773 3.821 36.381", "Si 7.698 0.709 37.637", "Si 3.846 1.920 33.625", "Si 5.771 5.770 35.058", "Si 5.773 0.019 36.381", "Si 7.698 3.131 37.637", "Si 7.696 5.770 33.680", "Si 1.921 1.920 34.978", "Si 1.923 3.821 36.381", "Si 3.848 0.709 37.637", "Si 7.696 1.920 33.625", "Si 1.921 5.770 35.058", "Si 1.923 0.019 36.381", "Si 3.848 3.131 37.637", "Co 5.773 3.785 38.724", "Si 7.698 3.821 40.020", "Si 5.776 5.769 39.961", "Co 3.849 1.920 41.366", "Si 5.774 1.919 42.620", "Si 3.850 3.871 42.597", "Co 1.926 7.679 43.889", "Co 5.773 0.054 38.724", "Si 7.698 0.018 40.020", "Si 5.774 1.920 40.096", "Co 3.851 5.769 41.255", "Si 5.775 5.769 42.556", "Si 3.850 7.667 42.597", "Co 1.926 3.858 43.888", "Co 1.924 3.786 38.724", "Si 3.849 3.821 40.020", "Si 1.926 5.769 39.961", "Co 7.699 1.919 41.366", "Si 1.925 1.919 42.620", "Si 7.700 3.871 42.597", "Co 5.775 7.679 43.889", "Co 1.924 0.054 38.724", "Si 3.849 0.018 40.020", "Si 1.925 1.920 40.096", "Co 7.700 5.769 41.256", "Si 1.926 5.769 42.556", "Si 7.700 7.667 42.597", "Co 5.775 3.858 43.888", "Si 3.850 -0.003 45.192", "Si 1.925 1.919 45.200", "Co 7.700 5.769 46.493", "Si 3.850 3.841 45.192", "Si 1.925 5.769 45.202", "Co 7.700 1.919 46.500", "Si 7.700 -0.003 45.192", "Si 5.775 1.919 45.200", "Co 3.850 5.769 46.493", "Si 7.700 3.841 45.192", "Si 5.775 5.769 45.202", "Co 3.850 1.919 46.500", "Si 1.925 5.768 47.794", "Si 7.699 7.688 47.800", "Co 5.775 3.844 49.102", "Si 7.699 3.842 50.396", "Si 5.774 5.768 50.394", "Co 3.849 1.918 51.686", "Si 5.774 1.919 52.980", "Si 3.849 3.843 52.980", "Si 1.925 1.919 47.794", "Si 7.699 3.849 47.800", "Co 5.775 7.693 49.102", "Si 7.699 7.694 50.396", "Si 5.774 1.919 50.393", "Co 3.849 5.768 51.686", "Si 5.774 5.768 52.980", "Si 3.849 7.693 52.980", "Si 5.775 5.768 47.794", "Si 3.850 7.688 47.800", "Co 1.925 3.844 49.102", "Si 3.850 3.842 50.396", "Si 1.924 5.768 50.394", "Co 0.000 1.918 51.686", "Si 1.924 1.919 52.980", "Si 0.000 3.843 52.980", "Si 5.775 1.919 47.795", "Si 3.850 3.849 47.800", "Co 1.925 7.693 49.102", "Si 3.850 7.694 50.396", "Si 1.924 1.919 50.393", "Co 0.000 5.768 51.686", "Si 1.924 5.768 52.980", "Si 0.000 7.693 52.980"], "doped": ["Si 1.599 5.771 7.749", "Si 1.946 7.696 9.034", "Si 3.868 3.845 10.395", "Si 3.831 5.770 11.757", "Si 5.757 1.920 13.120", "Si 5.759 3.844 14.483", "Si 7.685 7.694 15.846", "Si 7.685 1.919 17.209", "Si 1.598 1.921 7.749", "Si 1.947 3.846 9.034", "Si 3.867 7.695 10.395", "Si 3.832 1.920 11.757", "Si 5.757 5.769 13.120", "Si 5.759 7.694 14.483", "Si 7.684 3.844 15.846", "Si 7.685 5.769 17.208", "Si 5.449 5.771 7.749", "Si 5.796 7.695 9.034", "Si 0.018 3.845 10.396", "Si 7.681 5.770 11.758", "Si 1.907 1.919 13.120", "Si 1.910 3.844 14.483", "Si 3.835 7.694 15.846", "Si 3.835 1.919 17.209", "Si 5.449 1.921 7.749", "Si 5.797 3.846 9.034", "Si 0.017 7.694 10.396", "Si 7.681 1.920 11.757", "Si 1.907 5.769 13.120", "Si 1.910 7.694 14.483", "Si 3.835 3.843 15.846", "Si 3.835 5.769 17.208", "H 0.125 5.770 7.546", "H 2.165 5.771 6.376", "H 2.165 1.922 6.376", "H 0.125 1.922 7.547", "H 3.975 5.770 7.546", "H 6.015 5.771 6.375", "H 3.975 1.921 7.546", "H 6.015 1.921 6.376", "Si 1.911 5.768 18.571", "Si 1.911 7.692 19.935", "Si 3.836 3.844 21.298", "Si 3.836 5.768 22.664", "Si 5.761 1.918 24.021", "Si 5.762 3.838 25.387", "Si 7.686 7.697 26.750", "Si 7.688 1.917 28.123", "Si 1.913 5.767 29.458", "Si 1.914 7.673 30.838", "Si 3.837 3.859 32.201", "Si 1.910 1.919 18.573", "Si 1.911 3.844 19.935", "Si 3.836 7.692 21.298", "Si 3.836 1.918 22.659", "Si 5.761 5.767 24.028", "Si 5.761 7.696 25.387", "Si 7.687 3.837 26.750", "Si 7.685 5.767 28.103", "Si 1.913 1.917 29.493", "Si 1.913 3.861 30.838", "Si 3.838 7.675 32.201", "Si 5.760 5.768 18.571", "Si 5.760 7.692 19.935", "Si 7.686 3.844 21.298", "Si 7.686 5.768 22.664", "Si 1.912 1.918 24.022", "Si 1.912 3.840 25.388", "Si 3.837 7.697 26.750", "Si 3.836 1.917 28.123", "Si 5.762 5.767 29.465", "Si 5.763 7.680 30.839", "Si 7.688 3.859 32.201", "Si 5.760 1.918 18.573", "Si 5.760 3.844 19.935", "Si 7.686 7.691 21.298", "Si 7.686 1.918 22.659", "Si 1.912 5.767 24.027", "Si 1.912 7.695 25.387", "Si 3.837 3.837 26.750", "Si 3.839 5.767 28.103", "Si 5.762 1.917 29.487", "Si 5.762 3.854 30.839", "Si 7.690 7.675 32.201", "Si 3.851 5.767 33.601", "Si 5.764 1.917 34.856", "Si 5.766 3.788 36.286", "Si 7.717 0.723 37.545", "Si 3.829 1.917 33.526", "Si 5.764 5.767 35.008", "Si 5.764 0.047 36.286", "Si 7.720 3.113 37.545", "Si 7.676 5.767 33.601", "Si 1.914 1.917 34.901", "Si 1.917 3.839 36.298", "Si 3.810 0.722 37.545", "Si 7.698 1.917 33.526", "Si 1.914 5.767 34.955", "Si 1.914 -0.004 36.298", "Si 3.813 3.113 37.545", "Co 5.766 3.439 38.597", "Si 7.722 3.744 39.984", "Sn 5.767 5.767 39.540", "Co 3.831 1.917 41.416", "Si 5.766 1.917 42.663", "Si 3.838 3.900 42.578", "Co 1.920 7.662 43.887", "Co 5.764 0.395 38.597", "Si 7.720 0.092 39.983", "Si 5.766 1.917 40.225", "Co 3.795 5.766 41.182", "Si 5.769 5.767 42.512", "Si 3.839 7.632 42.578", "Co 1.919 3.872 43.887", "Co 1.917 3.715 38.660", "Si 3.812 3.743 39.983", "Si 1.921 5.767 39.814", "Co 7.702 1.918 41.416", "Si 1.917 1.917 42.651", "Si 7.699 3.902 42.578", "Co 5.770 7.656 43.874", "Co 1.915 0.121 38.661", "Si 3.809 0.090 39.983", "Si 1.917 1.918 40.131", "Co 7.741 5.768 41.179", "Si 1.918 5.767 42.522", "Si 7.700 7.633 42.577", "Co 5.769 3.878 43.874", "Si 3.847 -0.013 45.185", "Si 1.921 1.917 45.195", "Co 7.695 5.767 46.499", "Si 3.847 3.848 45.185", "Si 1.921 5.767 45.205", "Co 7.694 1.918 46.487", "Si 7.692 -0.013 45.185", "Si 5.771 1.917 45.196", "Co 3.847 5.767 46.499", "Si 7.692 3.848 45.185", "Si 5.771 5.767 45.202", "Co 3.848 1.918 46.486", "Si 1.921 5.768 47.794", "Si 7.697 7.691 47.794", "Co 5.772 3.841 49.098", "Si 7.696 3.841 50.396", "Si 5.774 5.768 50.390", "Co 3.849 1.918 51.686", "Si 5.774 1.919 52.980", "Si 3.850 3.843 52.980", "Si 1.921 1.918 47.788", "Si 7.697 3.844 47.794", "Co 5.772 7.694 49.098", "Si 7.696 7.694 50.396", "Si 5.774 1.918 50.392", "Co 3.849 5.768 51.686", "Si 5.774 5.768 52.980", "Si 3.850 7.693 52.980", "Si 5.771 5.768 47.794", "Si 3.848 7.691 47.794", "Co 1.923 3.841 49.100", "Si 3.849 3.841 50.396", "Si 1.924 5.768 50.390", "Co 0.000 1.918 51.686", "Si 1.924 1.919 52.980", "Si 0.000 3.843 52.980", "Si 5.771 1.918 47.790", "Si 3.848 3.844 47.794", "Co 1.923 7.695 49.099", "Si 3.849 7.694 50.396", "Si 1.924 1.918 50.392", "Co 0.000 5.768 51.686", "Si 1.924 5.768 52.980", "Si 0.000 7.693 52.980"]}, "notes_on_the_results": {"warnings": ["In r²SCAN the segregation energy from Si changes by +0.20 eV at the lower density, so the main value isn't a lone dopant's."]}, "run_times": ["r²SCAN relaxation in our DFT code, 19 runs (172 to 344 atoms): 168 to 645 s each on 16 vCPUs (AMD EPYC).", "search of the dopant's sites with the learned potential PET-MAD (172 atoms): 540 s on 16 vCPUs (AMD EPYC).", "r²SCAN single point in our DFT code, 27 runs (2 to 344 atoms): 3 to 618 s each on 16 vCPUs (AMD EPYC, Intel Xeon).", "run in our DFT code that needed a larger machine (172 atoms): 458 s on 32 vCPUs (AMD EPYC).", "HSE06 single point in our DFT code, 5 runs (172 atoms): 295 to 638 s each on 60 vCPUs (AMD EPYC, Intel Xeon).", "HSE06 single point in our DFT code, 5 runs (172 atoms): 307 to 382 s each on 32 vCPUs (AMD EPYC).", "r²SCAN single point in our DFT code, 3 runs (344 atoms): 322 to 364 s each on 32 vCPUs (AMD EPYC).", "r²SCAN band edges of a bulk crystal in our DFT code, 2 runs (2 atoms): 5 s each on 16 vCPUs (AMD EPYC).", "HSE06 band edges of a bulk crystal in our DFT code (2 atoms): 7 s on 16 vCPUs (AMD EPYC)."]}